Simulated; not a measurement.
{"formula": "YTiO3", "space_group": "Pnma", "property": "a calculation that gave no result", "of": "the optical frequencies, with the atoms that move in each", "method": {"name": "lattice dynamics at Γ, starting from the crystal as relaxed in optB86b-vdW", "program": "VASP 6.6.1", "in_general": "The harmonic frequencies at the zone centre of the primitive cell are calculated in the ground state's own method and magnetic order, for a metal or an insulator. They leave out the longitudinal shift, anharmonicity and the rest of the zone, so they can't show that a crystal is stable. Against 15 or more crystals' measurements, r²SCAN's and HSE06's highest frequency was typically 2 or 3% off, more if soft. Our DFT code gives the force constants, or VASP the forces on displaced atoms, from which our own scripts take them. The scripts impose the crystal's symmetry and the acoustic sum rule, and find the modes."}, "notes": ["Its times may leave out other runs that it had begun."], "structure": {"cell": {"a": 5.673, "b": 7.603, "c": 5.294}, "sites": [["Y", "4c", 0.0723, 0.25, 0.48], ["Ti", "4a", 0, 0, 0], ["O", "4c", 0.455, 0.25, 0.62], ["O", "8d", 0.1969, 0.5569, 0.6887]], "relaxed_in": "optB86b-vdW", "starting_structure": "a measured one from the Crystallography Open Database"}, "notes_on_the_results": {"notes": ["VASP's forces in the displaced cells contradict one another, since two force constants that have to be equal differ by 1.6 eV/Å²."]}, "run_times": {"this_calculation": ["VASP, optB86b-vdW forces in one displaced cell for Γ phonons, 20 runs (20 atoms, 420 k-points, spin-polarised): 24 min to 1.8 h each on 16 vCPUs, summing to 24 h."]}}